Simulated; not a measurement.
{"material": "amorphous SiO₂/largely crystalline HfO₂ with an oxide layer of 75% Ho and 25% Ba", "family": "dipole layers between amorphous silica and largely crystalline hafnia", "design": {"dopant": "Ba", "codopant": "Ho", "share": 75}, "added_cations_1e14_per_cm2": {"Ba": 1.81, "Ho": 5.44}, "method": "Learned potentials made this structure. NEP89 quenched the two films, and PET-MAD relaxed them, and then, with every mass set to 25 u, melted the middle of the stack at 5000 K, held it at 3200 K for 4.5 ps, cooled it to 1400 K in 9 ps and then to 100 K, and relaxed it. r²SCAN in our DFT code at 500 eV (PAW, Γ point, dipole correction) then relaxed it for up to 12 steps, towards 0.12 eV/Å. Atoms tagged 0 stayed where the potentials put them, and those tagged 2 moved as one body. The undoped stacks' and crystalline oxides' values were calculated beforehand in our DFT code, with the same PAW files. A threshold shift is the vacuum step of a blank, which is the same stack with a layer of HfO₂, less this stack's. The learned potential is poor for open 4f shells, so it melted Y in place of Ho, and only the DFT relaxation tells the two apart. There Ho is trivalent, with its 4f electrons held in the core, so their levels are left out of the gap.", "check_against_measurements": "This method missed its check: for six elements, differences between mean shifts were 0.32 V off, where 0.25 was allowed and predicting no change gives 0.44. That supports a large change's direction, and not its size. The other quantities are unchecked. No measured shift was compared for Ba. No measured shift was compared for Ho.", "limits": "There is no silicon channel, gate metal or fixed charge, and the layer was put at the interface by hand. The potentials have no explicit long-range electrostatics. PET-MAD's energies favour large dipoles more than r²SCAN's do, so it probably exaggerates differences between layers. The slab's free faces can set its gap. The melt's height is fixed by an assumed volume for each oxide, which the added thickness mostly repeats.", "note": "This is one small glass. Its step scatters from glass to glass by 0.6 to 1.2 V, depending on the layer, so only the mean of many is a prediction. A state's shares are as our DFT code divides it among the atoms, and another division would give other shares.", "caution": "Some of these results are doubtful; see the notes after them.", "zero_of_the_shifts": "The blank only adds HfO₂ to HfO₂, which should shift nothing, yet its vacuum step lies 0.26 ± 0.05 V from that of the stack with no layer, for an unknown cause. So the zero of these shifts is unsure by about that much, and those from the blank were mostly more negative than the measured ones.", "threshold_shift_of_all_cells_V": {"mean": -0.553, "standard_error": 0.078, "cells": 128, "mean_from_the_stack_with_no_layer": -0.289}, "r2SCAN": {"vacuum_step_hafnia_less_silica_eV": -1.525, "slab_gap_eV": 3.691, "highest_filled_state_shares": {"Si": 0.04, "O": 0.95, "Hf": 0.0, "Ho": 0.01, "Ba": 0.0}, "lowest_empty_state_shares": {"Si": 0.0, "O": 0.4, "Hf": 0.6, "Ho": 0.0, "Ba": 0.0}, "threshold_shift_V": 0.258, "largest_force_left_eV_per_angstrom": 0.119, "dopants": {"Ba": {"effective_coordination_number": 7.55, "oxygen_bond_angstrom": 2.799, "share_of_its_oxygens_on_Si": 0.67, "share_of_its_oxygens_on_Hf": 0.33}, "Ho": {"effective_coordination_number": 4.88, "oxygen_bond_angstrom": 2.225, "share_of_its_oxygens_on_Si": 0.48, "share_of_its_oxygens_on_Hf": 0.48}}, "Si_O_Si_bridges": 42, "oxygens_on_one_Si": 12, "O_O_bonds": 0}, "structure_from_the_learned_potentials": {"cell_angstrom": [10.5, 10.5, 29.0], "elements": "Si O Si O O O O O O Si O O Si O O O Si O O O Si O O O Si O O O O O Si O Si Si Si Si Si Si O O O O O Si Si O O O Si O O Si O Si Si O O Si O Si O O O O Si O O O O O Si O O O O Hf O O O O Hf O O Hf O Hf Hf O O O O O Hf O Hf O Hf O Hf Hf Hf O Hf O Hf O Hf O Hf O O Hf O O Hf O Hf O O O O O O Hf Hf Hf Hf O O O O Hf O O O O O O O O O Hf O O Ho O Ho O O O O O O O Ho O Ho Ba O Ho Ba Ho O", "tags": "1101011001111011100000001111101011110001110010010010100110011011100100011222211212221212111121121112121222112221121122111211122112222222111122121111111111111111111", "positions_angstrom": [[8.722, 0.51, 16.465], [4.916, 2.784, 12.524], [9.562, 9.841, 6.36], [5.455, 0.309, 15.462], [8.583, 8.67, 5.752], [7.715, 1.747, 16.71], [9.305, 5.215, 12.134], [3.155, 3.699, 7.916], [9.185, 4.072, 5.656], [2.941, 5.781, 11.358], [2.823, 0.733, 9.656], [0.384, 1.025, 10.147], [7.922, 7.712, 9.443], [2.905, 9.26, 7.648], [3.96, 8.984, 10.058], [6.428, 3.065, 10.317], [2.744, 9.67, 9.222], [1.441, 1.63, 7.351], [7.373, 2.01, 5.835], [2.531, 6.176, 7.365], [7.741, 3.559, 6.287], [5.068, 5.57, 7.645], [2.299, 7.861, 5.425], [6.284, 1.317, 8.107], [1.797, 1.715, 10.508], [1.561, 3.101, 9.68], [9.511, 7.929, 9.216], [3.832, 5.181, 12.544], [7.16, 8.716, 10.459], [8.574, 0.166, 7.377], [6.711, 8.494, 12.003], [7.752, 3.458, 7.942], [3.88, 8.534, 11.612], [7.214, 2.341, 9.086], [6.355, 3.24, 11.968], [9.496, 0.869, 10.913], [7.122, 0.737, 6.85], [2.515, 6.272, 5.748], [0.587, 4.054, 7.371], [2.19, 2.02, 12.002], [3.648, 9.66, 12.716], [3.428, 5.578, 9.814], [2.121, 0.061, 5.447], [1.067, 1.28, 5.782], [7.874, 5.867, 11.705], [4.037, 5.784, 5.271], [10.129, 0.573, 5.448], [1.366, 8.993, 9.779], [3.575, 5.255, 8.2], [0.416, 9.106, 6.872], [6.646, 4.909, 12.183], [7.108, 8.424, 6.451], [0.032, 7.488, 11.549], [5.492, 5.781, 6.085], [1.964, 9.177, 6.322], [9.631, 1.317, 12.426], [5.267, 7.735, 11.989], [1.657, 3.068, 8.087], [7.347, 8.009, 8.011], [0.213, 6.077, 12.345], [7.758, 6.228, 10.132], [6.373, 9.893, 6.292], [2.759, 7.37, 11.735], [1.418, 5.208, 11.674], [10.443, 8.572, 10.353], [0.985, 2.749, 5.073], [1.237, 5.369, 5.2], [8.346, 1.482, 9.914], [6.233, 7.219, 5.819], [6.572, 4.59, 5.759], [0.334, 4.105, 5.77], [6.77, 9.795, 12.896], [9.477, 0.133, 17.871], [2.343, 8.168, 22.106], [0.58, 3.234, 23.922], [4.092, 7.054, 22.393], [5.837, 5.648, 21.907], [6.075, 4.142, 18.48], [2.126, 8.433, 18.976], [7.596, 0.428, 23.858], [5.794, 5.603, 19.753], [4.088, 3.238, 23.92], [0.586, 0.426, 23.864], [4.085, 1.803, 22.395], [8.002, 9.586, 16.062], [0.592, 7.051, 22.4], [9.505, 5.28, 19.661], [7.584, 3.237, 23.917], [6.017, 4.514, 15.942], [7.666, 6.264, 20.126], [1.115, 4.361, 19.409], [5.399, 6.615, 18.045], [9.334, 4.387, 23.495], [0.751, 3.832, 14.487], [6.04, 9.161, 16.292], [2.33, 0.391, 21.91], [9.518, 0.87, 19.739], [0.142, 9.745, 19.93], [4.144, 8.196, 18.532], [2.334, 4.386, 23.495], [2.136, 10.285, 19.9], [5.836, 2.919, 22.1], [7.567, 3.647, 17.142], [4.084, 5.678, 23.861], [0.582, 1.801, 22.393], [4.098, 8.486, 23.921], [5.652, 0.475, 19.615], [3.768, 4.504, 19.572], [5.837, 4.388, 23.489], [7.591, 8.487, 23.919], [5.842, 8.171, 22.098], [2.275, 6.022, 19.681], [2.36, 0.912, 18.253], [9.335, 5.647, 21.914], [2.569, 2.874, 19.243], [3.409, 1.703, 14.822], [9.345, 9.639, 23.49], [9.345, 8.169, 22.106], [8.824, 3.619, 18.791], [0.786, 1.757, 20.228], [7.556, 1.209, 20.172], [0.596, 8.484, 23.927], [8.821, 4.335, 15.743], [3.81, 1.077, 16.679], [4.335, 4.87, 17.123], [7.587, 1.803, 22.389], [5.845, 9.636, 23.49], [3.598, 5.275, 15.266], [0.519, 7.862, 16.167], [5.839, 0.394, 21.907], [7.583, 5.68, 23.867], [7.592, 7.054, 22.394], [4.088, 0.428, 23.863], [2.333, 2.915, 22.11], [9.34, 0.394, 21.903], [2.328, 5.643, 21.911], [0.463, 6.792, 20.259], [9.701, 0.907, 15.261], [3.947, 1.721, 20.308], [4.132, 6.925, 20.288], [0.586, 5.676, 23.872], [2.343, 9.637, 23.495], [5.559, 7.647, 15.136], [9.334, 2.921, 22.101], [5.447, 5.705, 14.149], [3.864, 9.366, 16.855], [0.011, 8.26, 18.165], [6.034, 9.287, 18.388], [7.404, 2.595, 12.975], [5.258, 1.4, 17.964], [3.242, 3.142, 17.333], [9.517, 9.71, 11.061], [7.681, 7.254, 12.595], [9.728, 6.202, 17.948], [2.686, 3.408, 13.592], [4.099, 9.65, 19.985], [0.128, 5.551, 15.852], [2.707, 7.887, 14.894], [0.374, 6.546, 13.862], [9.379, 2.741, 14.046], [9.47, 9.257, 13.796], [5.0, 0.767, 13.412], [2.878, 6.328, 17.762]]}, "structure_after_r2SCAN": {"cell_angstrom": [10.5, 10.5, 29.0], "elements": "Si O Si O O O O O O Si O O Si O O O Si O O O Si O O O Si O O O O O Si O Si Si Si Si Si Si O O O O O Si Si O O O Si O O Si O Si Si O O Si O Si O O O O Si O O O O O Si O O O O Hf O O O O Hf O O Hf O Hf Hf O O O O O Hf O Hf O Hf O Hf Hf Hf O Hf O Hf O Hf O Hf O O Hf O O Hf O Hf O O O O O O Hf Hf Hf Hf O O O O Hf O O O O O O O O O Hf O O Ho O Ho O O O O O O O Ho O Ho Ba O Ho Ba Ho O", "tags": "1101011001111011100000001111101011110001110010010010100110011011100100011222211212221212111121121112121222112221121122111211122112222222111122121111111111111111111", "positions_angstrom": [[8.57, 0.276, 16.217], [4.884, 2.728, 12.49], [9.562, 9.841, 6.36], [5.281, 0.141, 15.251], [8.583, 8.67, 5.752], [7.596, 1.556, 16.354], [9.223, 5.108, 11.973], [3.155, 3.699, 7.916], [9.185, 4.072, 5.656], [2.85, 5.689, 11.292], [2.827, 0.659, 9.66], [0.364, 0.999, 10.04], [7.9, 7.641, 9.424], [2.905, 9.26, 7.648], [3.945, 8.873, 10.023], [6.376, 3.027, 10.268], [2.741, 9.609, 9.219], [1.441, 1.63, 7.351], [7.373, 2.01, 5.835], [2.531, 6.176, 7.365], [7.741, 3.559, 6.287], [5.068, 5.57, 7.645], [2.299, 7.861, 5.425], [6.284, 1.317, 8.107], [1.781, 1.644, 10.469], [1.589, 3.059, 9.68], [9.494, 7.814, 9.156], [3.716, 5.036, 12.449], [7.146, 8.633, 10.455], [8.574, 0.166, 7.377], [6.633, 8.385, 11.972], [7.752, 3.458, 7.942], [3.823, 8.403, 11.564], [7.208, 2.334, 9.064], [6.314, 3.154, 11.913], [9.492, 0.814, 10.83], [7.122, 0.737, 6.85], [2.515, 6.272, 5.748], [0.587, 4.054, 7.371], [2.161, 1.891, 11.974], [3.535, 9.528, 12.651], [3.419, 5.575, 9.784], [2.121, 0.061, 5.447], [1.067, 1.28, 5.782], [7.789, 5.781, 11.631], [4.037, 5.784, 5.271], [10.129, 0.573, 5.448], [1.36, 8.917, 9.746], [3.575, 5.255, 8.2], [0.416, 9.106, 6.872], [6.575, 4.826, 12.128], [7.108, 8.424, 6.451], [-0.026, 7.414, 11.477], [5.492, 5.781, 6.085], [1.964, 9.177, 6.322], [9.647, 1.219, 12.349], [5.205, 7.595, 11.918], [1.657, 3.068, 8.087], [7.347, 8.009, 8.011], [0.116, 5.959, 12.199], [7.672, 6.15, 10.063], [6.373, 9.893, 6.292], [2.677, 7.266, 11.705], [1.325, 5.112, 11.528], [10.423, 8.493, 10.268], [0.985, 2.749, 5.073], [1.237, 5.369, 5.2], [8.335, 1.472, 9.881], [6.233, 7.219, 5.819], [6.572, 4.59, 5.759], [0.334, 4.105, 5.77], [6.622, 9.702, 12.838], [9.208, -0.144, 17.66], [2.096, 7.923, 21.807], [0.333, 2.989, 23.622], [3.845, 6.809, 22.094], [5.591, 5.402, 21.608], [5.873, 3.918, 18.244], [1.904, 8.214, 18.675], [7.349, 0.182, 23.559], [5.575, 5.39, 19.474], [3.841, 2.993, 23.621], [0.34, 0.18, 23.565], [3.839, 1.558, 22.096], [7.836, 9.388, 15.758], [0.345, 6.806, 22.101], [9.274, 5.084, 19.373], [7.337, 2.992, 23.618], [5.804, 4.251, 15.718], [7.432, 6.069, 19.854], [0.871, 4.166, 19.066], [5.178, 6.385, 17.764], [9.088, 4.142, 23.196], [0.601, 3.688, 14.399], [5.878, 8.971, 16.018], [2.084, 0.146, 21.611], [9.293, 0.649, 19.487], [-0.048, 9.542, 19.682], [3.926, 7.979, 18.234], [2.087, 4.141, 23.196], [1.938, 10.069, 19.605], [5.589, 2.674, 21.801], [7.354, 3.429, 16.878], [3.838, 5.433, 23.562], [0.335, 1.556, 22.094], [3.852, 8.241, 23.622], [5.438, 0.244, 19.33], [3.525, 4.282, 19.268], [5.59, 4.143, 23.19], [7.345, 8.242, 23.62], [5.596, 7.926, 21.799], [2.045, 5.813, 19.382], [2.122, 0.688, 17.953], [9.088, 5.402, 21.615], [2.312, 2.655, 18.952], [3.267, 1.567, 14.619], [9.098, 9.394, 23.191], [9.099, 7.924, 21.807], [8.616, 3.414, 18.52], [0.551, 1.558, 19.927], [7.319, 1.001, 19.893], [0.35, 8.239, 23.628], [8.624, 4.192, 15.545], [3.62, 0.862, 16.436], [4.125, 4.628, 16.905], [7.34, 1.558, 22.09], [5.598, 9.391, 23.191], [3.421, 5.048, 15.052], [0.304, 7.722, 15.956], [5.593, 0.149, 21.608], [7.336, 5.434, 23.568], [7.345, 6.809, 22.095], [3.842, 0.182, 23.564], [2.086, 2.67, 21.81], [9.094, 0.149, 21.604], [2.082, 5.398, 21.612], [0.23, 6.583, 19.966], [9.683, 0.671, 15.14], [3.671, 1.472, 20.008], [3.898, 6.7, 19.993], [0.339, 5.431, 23.572], [2.097, 9.391, 23.196], [5.376, 7.428, 14.928], [9.087, 2.676, 21.802], [5.3, 5.498, 13.99], [3.681, 9.165, 16.582], [-0.225, 8.08, 17.938], [5.853, 9.069, 18.107], [7.405, 2.504, 12.856], [5.085, 1.21, 17.705], [3.028, 2.911, 17.072], [9.508, 9.657, 10.934], [7.625, 7.153, 12.548], [9.457, 6.051, 17.688], [2.553, 3.322, 13.543], [3.888, 9.418, 19.688], [-0.083, 5.393, 15.669], [2.536, 7.658, 14.716], [0.268, 6.368, 13.729], [9.287, 2.524, 14.008], [9.522, 9.069, 13.654], [4.836, 0.672, 13.243], [2.654, 6.116, 17.468]]}, "notes_on_the_results": {"known_limit": "Where our DFT code holds a lanthanide's 4f shell in the core, it uses pslibrary's PAW files with an added f projector. That projector was set by agreement with VASP, so a repeat in VASP isn't wholly independent. "}, "run_times": ["melt and quench of 2 cells with the learned potential PET-MAD, 64 runs (163 atoms): 2,783 to 5,676 s each on 4 vCPUs (AMD EPYC, Intel Xeon).", "r²SCAN relaxation in our DFT code, 128 runs (163 atoms): 131 to 1,271 s each on 16 vCPUs (AMD EPYC, Intel Xeon).", "HSE06 single point in our DFT code, 4 runs (163 atoms): 660 to 1,453 s each on 16 vCPUs (Intel Xeon)."]}